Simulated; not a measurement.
{"reaction": "In(NEt2)3 + HF → InF(NEt2)2 + HNEt2", "what": "Exchange of NEt2 in tris(diethylamido)indium with HF, in the gas", "ligands": {"NEt2": "diethylamido"}, "about": "Each species is calculated as one uncharged molecule in vacuum, in its lowest form found, whatever its form in a real solid, liquid or vapour. Molecules are chosen to fill series, and some have never been made.", "series": ["Exchange of NEt2 in M(NEt2)3 with HF, in the gas", "Exchange of X in InX3 with HF, in the gas", "Exchange of NEt2 in In(NEt2)3 with a co-reactant, in the gas"], "method": {"program": "The DFT code, in Gaussian basis sets, with all electrons and scalar relativity (X2C).", "structures": "Shapes, conformers and spins were searched with the learned potential OrbMol-v2. The lowest few of each spin were then relaxed in PBE0-D3(BJ), which also gave the harmonic vibrations. That used x2c-TZVPPall on C and H, and the energies' basis on other atoms.", "energies": "Single points on those structures, each with a search for lower electronic states, in x2c-TZVPPall (quadruple zeta from K on) with added diffuse functions, and with no counterpoise correction. Open shells are unrestricted, and so is a singlet where that lowers it. Each species has the spin that is lowest in ωB97M-V, which is the main method. ωB97M(2) is a double hybrid.", "CCSD(T)": "On restricted Hartree–Fock orbitals, in x2c-TZVPPall, plus MP2's change on going to x2c-QZVPPall with added diffuse functions. Hf to Hg instead have cc-pwCVTZ-PP and cc-pwCVQZ-PP, with core potentials. The valence is correlated, with any shells just under it, and the rest is frozen. It isn't extrapolated to a complete basis.", "thermal_terms": "An ideal gas at 1 bar, of rigid rotors with PBE0-D3(BJ)'s unscaled harmonic vibrations. The entropy of modes under about 100 cm⁻¹ is damped by Grimme's formula. Only one conformer counts, so entropies and free energies of floppy molecules are rough. All the methods share these terms, and the spin–orbit shift.", "charges_and_bond_orders": "Intrinsic charges and spin populations come from the DFT code's own form of intrinsic atomic orbitals, and bond orders are Wiberg–Mayer indices in similar orbitals.", "spin_orbit_coupling": "Its shift is that of self-consistent two-component PBE0, in a triple-zeta basis with spin–orbit core potentials on heavy atoms. A light degenerate radical has its first-order lowering instead, and a free F, Cl or Br atom has its hydride's shift plus that lowering (an atom's from the DFT code's built-in PBE atom)."}, "check_against_measurements": "This reaction counts as unchecked, as the check had too few cases like it. On 30 measured exchange enthalpies (nearly all the mean, per ligand, of replacing all of a centre's halides, methyls or hydrides with HF or water), ωB97M-V is off by a mean of 5 kJ/mol (11%), and passes the marks that were set beforehand.", "check_of_the_search": "Of 139 random reactions that were searched again, with 2.5 times the effort and other random starts, 0 of 263 species and 2 of 32 saddles came out over 4 kJ/mol lower. The largest fall in a barrier was 41 kJ/mol (13%). The reaction enthalpies moved by a mean of 0.1 kJ/mol (0.04%). That leaves out 1 whose repeat hadn't ended.", "products_less_reactants": {"enthalpy_at_298_K_kJ_per_mol": {"ωB97M-V": -67.0, "PBE0-D3(BJ)": -66.2, "r²SCAN-D4": -77.3, "ωB97M(2)": -66.6, "CCSD(T)": -57.9}, "agreement": "The 5 values agree on its sign. They span 19 kJ/mol, or 29% of ωB97M-V's.", "its_parts_kJ_per_mol": {"ωB97M-V electronic energy": -73.1, "spin–orbit shift": 0.2, "PBE0-D3(BJ) zero-point energy": 10.4, "heating to 298 K": -4.4}, "PBE0-D3(BJ)_entropy_at_298_K_J_per_mol_K": 51, "ωB97M-V_Gibbs_energy_at_1_bar_kJ_per_mol": {"298 K": -82, "500 K": -94, "700 K": -105}, "D3(BJ)_dispersion's_part_of_PBE0's_value_kJ_per_mol": 25.3}, "barrier": {"path": "One step, in the reactant's spin, in which one molecule of the co-reactant binds to the centre, and passes a hydrogen to the leaving ligand's donor atom. No other mechanism was searched, and one may be faster. Any complex of the two reactants isn't calculated here. Where a Lewis acid meets a base such as NH3 or H2O, the barrier from their complex can be higher by 100 kJ/mol or more.", "no_result": "In 32 tries the learned potential OrbMol-v2 found no saddle point that joins these reactants and products. That doesn't show that there is none."}, "species": [{"species": "In(NEt2)3", "name": "tris(diethylamido)indium", "formula": "C12H30InN3", "spin": "singlet", "starts_relaxed": {"by the learned potential": 48, "by DFT, until clearly higher": 2}, "in_PBE0-D3(BJ)": {"bonds_to_the_centre": [{"ligand": "NEt2", "count": 2, "distances_Å": {"In–N": 2.035}, "bond_order": 0.89, "relaxed_force_constant_N_per_m": 243, "ligand's_intrinsic_charge_e": -0.32}, {"ligand": "NEt2", "count": 1, "distances_Å": {"In–N": 2.055}, "bond_order": 0.81, "relaxed_force_constant_N_per_m": 213, "ligand's_intrinsic_charge_e": -0.33}], "angles_degrees": {"N–In–N": [111, 124, 125]}, "centre's_charge_e": {"intrinsic": 0.97, "Bader": 1.59}, "dipole_moment_D": 0.62, "highest_filled_level_eV": -5.47, "orbital_gap_eV": 5.03, "zero_point_energy_kJ_per_mol": 1087.4, "entropy_at_298_K_J_per_mol_K": 673, "strongest_harmonic_infrared_bands_[cm⁻¹,km/mol]": [[1204, 168], [2914, 206], [2967, 282], [2979, 161], [3105, 215]], "atoms_Å": "In 0.000 0.000 0.000; C -1.259 -3.523 0.559; C -0.354 -2.634 1.404; N 0.591 -1.831 0.662; C 1.633 -2.590 0.013; C 2.810 -1.724 -0.386; H -1.871 -2.919 -0.116; H -1.932 -4.107 1.192; H -0.681 -4.223 -0.047; H 0.199 -3.266 2.115; H -0.983 -1.972 2.007; H 1.278 -3.142 -0.873; H 1.980 -3.361 0.719; H 3.590 -2.321 -0.863; H 3.238 -1.235 0.492; H 2.510 -0.947 -1.096; C -0.184 -1.195 -2.982; C 0.053 0.298 -3.031; N 0.560 0.835 -1.792; C 0.777 2.259 -1.868; C 1.475 2.807 -0.642; H -0.516 -1.567 -3.952; H -0.962 -1.458 -2.256; H 0.726 -1.730 -2.706; H 0.777 0.514 -3.832; H -0.883 0.800 -3.338; H -0.161 2.820 -2.034; H 1.399 2.465 -2.752; H 0.865 2.677 0.258; H 1.668 3.875 -0.746; H 2.431 2.301 -0.485; C 0.230 1.895 3.321; C -0.753 0.846 2.813; N -1.110 0.962 1.419; C -1.900 2.125 1.097; C -2.635 1.970 -0.220; H -0.162 2.906 3.194; H 1.177 1.830 2.779; H 0.438 1.750 4.384; H -1.668 0.895 3.423; H -0.322 -0.145 2.985; H -2.638 2.273 1.899; H -1.310 3.057 1.063; H -3.234 2.854 -0.443; H -1.935 1.836 -1.051; H -3.297 1.102 -0.188"}}, {"species": "HF", "name": "hydrogen fluoride", "formula": "HF", "smiles": "F", "spin": "singlet"}, {"species": "InF(NEt2)2", "name": "bis(diethylamido)fluoroindium", "formula": "C8H20FInN2", "spin": "singlet", "starts_relaxed": {"by the learned potential": 56, "by DFT, until clearly higher": 3}, "in_PBE0-D3(BJ)": {"bonds_to_the_centre": [{"ligand": "F", "count": 1, "distances_Å": {"In–F": 1.978}, "bond_order": 0.57, "relaxed_force_constant_N_per_m": 277, "ligand's_intrinsic_charge_e": -0.63}, {"ligand": "NEt2", "count": 1, "distances_Å": {"In–N": 2.009}, "bond_order": 0.92, "relaxed_force_constant_N_per_m": 263, "ligand's_intrinsic_charge_e": -0.28}, {"ligand": "NEt2", "count": 1, "distances_Å": {"In–N": 2.026}, "bond_order": 0.86, "relaxed_force_constant_N_per_m": 225, "ligand's_intrinsic_charge_e": -0.28}], "angles_degrees": {"F–In–N": [107, 116], "N–In–N": [137]}, "centre's_charge_e": {"intrinsic": 1.19, "Bader": 1.7}, "dipole_moment_D": 3.37, "highest_filled_level_eV": -6.03, "orbital_gap_eV": 5.05, "zero_point_energy_kJ_per_mol": 730.0, "entropy_at_298_K_J_per_mol_K": 565, "strongest_harmonic_infrared_bands_[cm⁻¹,km/mol]": [[545, 88], [1205, 104], [2950, 218], [2985, 127], [3101, 80]], "atoms_Å": "In 0.000 0.000 0.000; F -1.920 -0.300 -0.368; C 3.081 -0.411 -1.219; C 2.424 -1.672 -0.695; N 0.981 -1.589 -0.740; C 0.284 -2.857 -0.787; C 0.384 -3.696 0.479; H 4.168 -0.479 -1.154; H 2.776 0.471 -0.646; H 2.803 -0.242 -2.260; H 2.727 -2.518 -1.327; H 2.815 -1.898 0.310; H 0.682 -3.436 -1.632; H -0.768 -2.664 -1.010; H -0.056 -3.165 1.328; H 1.422 -3.927 0.727; H -0.150 -4.642 0.363; C -0.956 2.882 -0.939; C -0.387 2.943 0.462; N 0.478 1.821 0.750; C 1.115 1.917 2.042; C 1.946 0.701 2.388; H -0.152 2.840 -1.679; H -1.607 2.011 -1.066; H -1.561 3.764 -1.152; H -1.211 3.022 1.190; H 0.205 3.863 0.571; H 0.375 2.085 2.842; H 1.767 2.804 2.048; H 2.717 0.518 1.636; H 2.442 0.830 3.351; H 1.326 -0.200 2.471"}}, {"species": "HNEt2", "name": "diethylamine", "formula": "C4H11N", "smiles": "CCNCC", "spin": "singlet"}], "run_times": ["search over shapes, conformers and spins, with the learned potential OrbMol-v2, 4 runs (2 to 46 atoms): 10 to 957 s each on 4 vCPUs (AMD EPYC).", "PBE0-D3(BJ) relaxations and vibrations, in the DFT code, 2 runs (32 to 46 atoms): 489 to 839 s each on 16 vCPUs (AMD EPYC, Intel Xeon).", "single points in four functionals, with PBE0's charges and bond orders, in the DFT code, 2 runs (32 to 46 atoms): 244 to 462 s each on 16 vCPUs (AMD EPYC).", "PBE0-D3(BJ) relaxations and vibrations, in the DFT code, 2 runs (2 to 16 atoms): 4 to 40 s each on 4 vCPUs (AMD EPYC).", "single points in four functionals, with PBE0's charges and bond orders, in the DFT code, 2 runs (2 to 16 atoms): 9 to 66 s each on 4 vCPUs (AMD EPYC).", "PBE0 single points without and with spin–orbit coupling, in the DFT code, 2 runs (32 to 46 atoms): 21 to 46 s each on 16 vCPUs (AMD EPYC).", "CCSD(T) in a triple-zeta basis, and MP2 in a quadruple-zeta one, in the DFT code, 2 runs (32 to 46 atoms): 75 to 217 s each on one H200.", "PBE0 single points without and with spin–orbit coupling, in the DFT code, 2 runs (2 to 16 atoms): 3 to 6 s each on 4 vCPUs (AMD EPYC).", "CCSD(T) in a triple-zeta basis, and MP2 in a quadruple-zeta one, in the DFT code (2 atoms): 3 s on 4 vCPUs (AMD EPYC).", "CCSD(T) in a triple-zeta basis, and MP2 in a quadruple-zeta one, in the DFT code (16 atoms): 30 s on 16 vCPUs (AMD EPYC).", "search for the saddle point, with the learned potential OrbMol-v2 (48 atoms): 3,539 s on 4 vCPUs (AMD EPYC)."]}